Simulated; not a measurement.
{"formula": "Pd5Se2", "space_group": "C2/c", "property": "electric field gradients and quadrupole couplings", "method": {"name": "r²SCAN", "program": "dft", "known_error": "In our tests on 74 crystals, 83 quadrupole couplings of various elements lay typically 10% from the measured ones, and within 25% four times in five, though small ones can be far off."}, "notes": ["The gradients are for atoms at rest. Vzz is the tensor's principal value of largest size. A site's number counts its element's sites in the structure's order."], "caution": "Some of these results are doubtful; see the notes after them.", "values": {"sites": {"Pd1": {"Vzz_1e21_V_per_m2": null}, "Pd2": {"Vzz_1e21_V_per_m2": null}, "Pd3": {"Vzz_1e21_V_per_m2": null}, "Se": {"Vzz_1e21_V_per_m2": 2.23, "asymmetry": 0.57, "Vzz_axis": "towards a neighbouring Pd"}}}, "structure": {"cell": {"a": 13.715, "b": 6.074, "c": 5.536, "beta": 94.31}, "sites": [["Pd", "4e", 0, 0.1591, 0.25], ["Pd", "8f", 0.1024, 0.4484, 0.9536], ["Pd", "8f", 0.2198, 0.1538, 0.2577], ["Se", "8f", 0.1155, 0.1726, 0.6312]], "relaxed_in": "r²SCAN", "starting_structure": "a calculated one from the Alexandria database"}, "ground_state": {"method": "r²SCAN", "program": "dft", "energy_above_hull_meV_per_atom": 38, "magnetic_order": "none"}, "notes_on_the_results": {"notes": ["In 10²¹ V/m², Vzz comes out as +4.07 (asymmetry 0.18) at Pd1, +6.53 (asymmetry 0.39) at Pd2 and +4.59 (asymmetry 0.98) at Pd3. That isn't given as a value, since it's what is left of large parts that cancel, on which our codes have disagreed.", "By Löwdin's projections, Se's p orbital along the axis of Vzz holds 1.42 electrons, and the two across it 1.42 each on average. These counts move charge from anions to cations, so they compare only between sites with like neighbours, and to about 0.03 electron. In our tests an imbalance of under 0.2 electron followed the gradient poorly.", "Where the asymmetry is near 1, Vzz's sign and axis say little."]}, "run_times": {"this_property": ["r²SCAN single point with electric field gradients, 2 runs (14 atoms): 23 s (384 k-points) and 38 s (864 k-points) on 16 vCPUs (AMD EPYC).", "r²SCAN single point (14 atoms, 384 k-points): 29 s on 16 vCPUs (AMD EPYC).", "Together these used 24 vCPU-minutes."]}}